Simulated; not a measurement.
{"subject": "A step of wet etching: the Si–Si bond of Si(OH)₃–SiH₃, attacked in water by HF₂⁻, with 2 further water molecules", "context": "The cluster is a free molecule that stands for one site of silicon, with no lattice to hold it. The etchant is met in buffered and dilute HF. Clusters and etchants are crossed systematically, so this needn't be a workable etch, and one step's rate isn't a film's etch rate.", "cluster_smiles": "O[Si:1](O)(O)[SiH3:2]", "etchant_smiles": "[F-:3].F", "numbered_atoms": "1 is the centre, 2 leaves it, and 3 or an atom like it attacks. Protons on N, O, S and halogens are free to move, so the names are of the starting forms.", "total_charge": -1, "method": {"search": "A learned potential (OrbMol-v2), with a correction for the solvent that we fitted to DFT, searched at random for the complexes, intermediates and saddles, with protons passing directly or by way of the other molecules. It kept only paths on which the named etchant breaks the named bond, though a water may bind the centre too, and which leave the cluster's other bonds whole. So an attack by another of the molecules, on another bond or on a capping group may be faster. Most of that search ran on a quicker network that we taught to copy the potential, which then refined the lowest. All structures are closed shells, so no path by way of radicals, or of the solid's own electrons and holes, was searched.", "structures_and_vibrations": "B3LYP-D4 in PySCF, in a C-PCM continuum of water with SMD's radii (but at least 2 Å for metals), then converged the lowest candidates, followed each saddle downhill to both its ends by relaxations in short steps, and gave the vibrations, by differences of its forces. Its basis is def2-SVP on H to F, and def2-TZVP on heavier atoms without the main groups' f functions, with diffuse functions on N, chalcogens and halogens. Every structure, vibration and energy here is from DFT or beyond. ", "energies": "Final energies are single points by PySCF, in the def2-TZVPD basis with density fitting, in SMD's continuum of water at 25 °C, with SMD18's radii for Br and I and at least 2 Å for each metal. Elements past Kr have def2's scalar-relativistic core potentials, and there is no other relativity, no spin–orbit coupling and no counterpoise correction. The second continuum is C-PCM, with 1.2 times the van der Waals radii (1.32 Å for H, and at least 2.4 Å for metals) and no surface tensions. The values in a vacuum are on the same structures. There most ions with two or more negative charges don't bind their last electrons, which only the basis holds in. CCSD(T) is a composite estimate of its basis limit in a vacuum, with ωB97M-V's solvation energy added: Hartree–Fock in quadruple zeta, MP2's correlation extrapolated from triple and quadruple zeta (both by PySCF), and Psi4's DLPNO-CCSD(T) less its local MP2 in triple zeta, with its normal cut-offs, but for a tight one on pairs and looser ones on triples. The bases are jun-cc-pV(n+d)Z for H, B to F and Al to Cl, cc-pwCVnZ for the d block, and aug-cc-pwCVnZ less its highest diffuse shell for the heavier p block, with core potentials from Cu on. The d block's outer cores and the heavier p block's d shells are correlated, and other cores are frozen. On 14 small reactions of ours, the local approximation was 0.014 eV (0.6% of their mean size) from canonical CCSD(T) on average, and at most 0.04 eV (3%), and bound every complex a little too weakly.", "charges_and_bond_orders": "Charges, Wiberg's bond orders (both in intrinsic atomic orbitals) and frontier levels are ωB97M-V's in SMD. Atoms are numbered by their lines in that point's own structure, and angles are in degrees.", "free_energies": "A free energy adds to each method's energy the zero-point and thermal terms of a rigid rotor and harmonic oscillator, with Grimme's free-rotor entropy for soft modes, at 1 mol/L. Each state is the lowest arrangement that was found for it, with no symmetry number or entropy of conformers, so values are for one bond. Changes of conformer and of hydrogen bonds, the moves of protons away from an intermediate's centre or within the reactants' and products' complexes, and a metal's uptake of water are all taken to be fast.", "barriers_and_rates": "The barrier is the largest rise in free energy along the path, from the separate reactants, their complex, or any intermediate that is reached before that rise's top. B3LYP-D4, with estimated thermal terms, judges which minima off the path are so reached. But where such a minimum seemed deep enough to raise the barrier, and its way in lay within about 30 kJ/mol of that top, ωB97M-V at 25 °C settles it for all methods. Every method's barrier is along the path that is lowest by ωB97M-V, which needn't be its own lowest. Rates are Eyring's, with no tunnelling or recrossing. The continuum is that of pure water at 25 °C at every temperature, which is a rough stand-in for a hot or concentrated bath, and its own entropy is counted in the energy. Bringing molecules together costs a gas's entropy here, so a barrier from the separate reactants probably grows too fast with temperature, by roughly 15 kJ/mol in 100 K, and these rates give no reliable activation energy."}, "known_errors": "These calculations missed their check against measurements, in every method. On 31 measured rates of molecules in water, ωB97M-V's barriers are 13 kJ/mol (17%) off on average, which is over a hundredfold in rate. It orders 49 of 53 clearly different pairs of molecules' rates rightly, but its differences are about as far off as the measured ones are large. Against 19 etch rates of Si, Ge and their compounds, each taken as one site's barrier, it's 27 kJ/mol (30%) off, and orders only 16 of 21 clear pairs rightly, so it doesn't predict selectivities. Its 22 activation energies are 30 kJ/mol (51%) too low on average. No molecule tested an oxidation, fluoride's attack on Si, or any bond of Si or Ge but Si–O, and nothing tested HfO₂, ZrO₂, a low-k film or any III–V compound but AlN. For Si–Si and Si–H bonds, ωB97M-V's barriers are 4 kJ/mol (5%) off on average against five etch rates of silicon, in baths with no oxidant. In our own tests, three new searches in place of the one, with an earlier and less thorough way of following them up, moved 102 barriers by 4 kJ/mol (6%) on average, 13 of them by over 10, and by at most 26. Converging and vibrating the structures again in a triple-zeta basis on every atom moved 21 smaller cases' barriers by 1.2 kJ/mol (1.4%) on average, and by at most 4. The forces leave out the grid's response. Adding it, on a finer grid, moved 34 structures' free energies by 0.3 kJ/mol on average (0.4% of a typical barrier), and by at most 3.", "separate_reactants": {"about": "The zero of every level is the cluster alone at 1 mol/L, and the etchant together with its waters at 1 mol/L, each in the continuum. The etchant's waters are arranged as in a further search, for forms with fewer hydrogen bonds, whose softer vibrations lower the free energy. ", "cluster": {"centre": "Si2", "centre's_charge": 1.56, "centre's_neighbours": [{"atoms": "Si2–Si5", "group": "SiH₃, which leaves", "length_ang": 2.341, "bond_order": 0.9, "charge": 0.3}, {"atoms": "Si2–O1", "group": "OH", "length_ang": 1.649, "bond_order": 0.74, "charge": -0.91, "hydrogen_bonds_accepted": 0, "angle_from_the_leaving_atom": 114}, {"atoms": "Si2–O3", "group": "OH", "length_ang": 1.648, "bond_order": 0.76, "charge": -0.91, "hydrogen_bonds_accepted": 0, "angle_from_the_leaving_atom": 105}, {"atoms": "Si2–O4", "group": "OH", "length_ang": 1.649, "bond_order": 0.74, "charge": -0.91, "hydrogen_bonds_accepted": 0, "angle_from_the_leaving_atom": 114}], "highest_filled_eV": -10.131, "lowest_empty_eV": 0.69}, "etchant_with_its_waters": {"molecules": "HF₂⁻ + 2 H₂O", "highest_filled_eV": -11.267, "imaginary_modes_counted_as_real_per_cm": ["16i", "4i"]}}, "mechanism": "associative: the centre takes a new group, and the bond breaks afterwards", "lowest_path_found": [{"point": "the reactants' complex", "molecules": "Si₂H₆O₃ + HF₂⁻ + 2 H₂O", "free_energy_at_25_C_kJ_per_mol": {"ωB97M-V": 15.1, "PBE0-D3(BJ)": 11.4, "r²SCAN-D4": 6.4, "LC-ωPBE-D3(BJ)": 19.7, "CCSD(T)": 18.5, "ωB97M-V in C-PCM": 11.2}, "energy_without_thermal_terms_by_ωB97M-V_kJ_per_mol": -55.2, "centre": "Si2", "centre's_charge": 1.53, "centre's_neighbours": [{"atoms": "Si2–Si5", "group": "SiH₃, which leaves", "length_ang": 2.34, "bond_order": 0.91, "charge": 0.3}, {"atoms": "Si2–O1", "group": "OH", "length_ang": 1.646, "bond_order": 0.77, "charge": -0.94, "hydrogen_bonds_accepted": 0, "angle_from_the_leaving_atom": 108}, {"atoms": "Si2–O3", "group": "OH", "length_ang": 1.648, "bond_order": 0.75, "charge": -0.95, "hydrogen_bonds_accepted": 0, "angle_from_the_leaving_atom": 112}, {"atoms": "Si2–O4", "group": "OH", "length_ang": 1.643, "bond_order": 0.77, "charge": -0.94, "hydrogen_bonds_accepted": 0, "angle_from_the_leaving_atom": 106}]}, {"point": "saddle 1", "what": "Between the two ends of its descents, Si2–F7 forms.", "unstable_mode_per_cm": "119i", "that_mode_mostly_changes": ["Si2–F7"], "free_energy_at_25_C_kJ_per_mol": {"ωB97M-V": 55.8, "PBE0-D3(BJ)": 61.2, "r²SCAN-D4": 51.6, "LC-ωPBE-D3(BJ)": 64.8, "CCSD(T)": 61.9, "ωB97M-V in C-PCM": 51.8}, "energy_without_thermal_terms_by_ωB97M-V_kJ_per_mol": -18.9, "centre": "Si2", "centre's_charge": 1.54, "centre's_neighbours": [{"atoms": "Si2–Si5", "group": "SiH₃, which leaves", "length_ang": 2.331, "bond_order": 0.89, "charge": 0.3}, {"atoms": "Si2–O1", "group": "OH", "length_ang": 1.652, "bond_order": 0.75, "charge": -0.92, "hydrogen_bonds_accepted": 0, "angle_from_the_leaving_atom": 119}, {"atoms": "Si2–O3", "group": "OH", "length_ang": 1.726, "bond_order": 0.58, "charge": -0.85, "hydrogen_bonds_accepted": 1, "angle_from_the_leaving_atom": 104}, {"atoms": "Si2–O4", "group": "OH", "length_ang": 1.656, "bond_order": 0.74, "charge": -0.93, "hydrogen_bonds_accepted": 0, "angle_from_the_leaving_atom": 117}, {"atoms": "Si2–F7", "group": "F", "length_ang": 2.23, "bond_order": 0.2, "charge": -0.66, "hydrogen_bonds_accepted": 2, "angle_from_the_leaving_atom": 75}]}, {"point": "intermediate 1", "what": "an adduct", "molecules": "Si₂H₆O₃F⁻ + HF + 2 H₂O", "free_energy_at_25_C_kJ_per_mol": {"ωB97M-V": 34.8, "PBE0-D3(BJ)": 38.0, "r²SCAN-D4": 30.3, "LC-ωPBE-D3(BJ)": 41.7, "CCSD(T)": 39.9, "ωB97M-V in C-PCM": 29.4}, "energy_without_thermal_terms_by_ωB97M-V_kJ_per_mol": -40.8, "centre": "Si2", "centre's_charge": 1.57, "centre's_neighbours": [{"atoms": "Si2–Si5", "group": "SiH₃, which leaves", "length_ang": 2.355, "bond_order": 0.86, "charge": 0.24}, {"atoms": "Si2–O1", "group": "OH", "length_ang": 1.683, "bond_order": 0.71, "charge": -0.92, "hydrogen_bonds_accepted": 0, "angle_from_the_leaving_atom": 123}, {"atoms": "Si2–O3", "group": "OH", "length_ang": 1.777, "bond_order": 0.52, "charge": -0.85, "hydrogen_bonds_accepted": 1, "angle_from_the_leaving_atom": 96}, {"atoms": "Si2–O4", "group": "OH", "length_ang": 1.7, "bond_order": 0.66, "charge": -0.88, "hydrogen_bonds_accepted": 1, "angle_from_the_leaving_atom": 119}, {"atoms": "Si2–F6", "group": "F", "length_ang": 1.785, "bond_order": 0.43, "charge": -0.67, "hydrogen_bonds_accepted": 0, "angle_from_the_leaving_atom": 86}]}, {"point": "saddle 2", "what": "Between the two ends of its descents, Si2–Si5 breaks and H12 moves from O4 to Si5.", "unstable_mode_per_cm": "72i", "that_mode_mostly_changes": ["Si5–H12"], "free_energy_at_25_C_kJ_per_mol": {"ωB97M-V": 58.7, "PBE0-D3(BJ)": 63.2, "r²SCAN-D4": 58.7, "LC-ωPBE-D3(BJ)": 84.3, "CCSD(T)": 63.4, "ωB97M-V in C-PCM": 50.6}, "energy_without_thermal_terms_by_ωB97M-V_kJ_per_mol": -5.0, "centre": "Si2", "centre's_charge": 1.97, "centre's_neighbours": [{"atoms": "Si2–Si5", "group": "SiH₃, which leaves", "length_ang": 3.487, "bond_order": 0.11, "charge": -0.32}, {"atoms": "Si2–O1", "group": "OH", "length_ang": 1.629, "bond_order": 0.77, "charge": -0.9, "hydrogen_bonds_accepted": 0, "angle_from_the_leaving_atom": 79}, {"atoms": "Si2–O3", "group": "OH", "length_ang": 1.641, "bond_order": 0.73, "charge": -0.89, "hydrogen_bonds_accepted": 1, "angle_from_the_leaving_atom": 78}, {"atoms": "Si2–O4", "group": "OH", "length_ang": 1.641, "bond_order": 0.72, "charge": -0.89, "hydrogen_bonds_accepted": 1, "angle_from_the_leaving_atom": 75}, {"atoms": "Si2–F6", "group": "F", "length_ang": 1.607, "bond_order": 0.62, "charge": -0.59, "hydrogen_bonds_accepted": 0, "angle_from_the_leaving_atom": 178}], "other_changing_bonds": [{"atoms": "Si5–H12", "length_ang": 2.667, "bond_order": 0.06}]}, {"point": "the products' complex", "molecules": "SiH₃O₃F + SiH₄ + F⁻ + 2 H₂O", "free_energy_at_25_C_kJ_per_mol": {"ωB97M-V": -104.1, "PBE0-D3(BJ)": -85.1, "r²SCAN-D4": -106.6, "LC-ωPBE-D3(BJ)": -85.1, "CCSD(T)": -99.7, "ωB97M-V in C-PCM": -108.0}, "energy_without_thermal_terms_by_ωB97M-V_kJ_per_mol": -174.3, "centre": "Si2", "centre's_charge": 1.98, "centre's_neighbours": [{"atoms": "Si2–Si5", "group": "SiH₄, which leaves", "length_ang": 4.166, "bond_order": 0, "charge": 0.57}, {"atoms": "Si2–O1", "group": "OH", "length_ang": 1.629, "bond_order": 0.77, "charge": -0.95, "hydrogen_bonds_accepted": 0}, {"atoms": "Si2–O3", "group": "OH", "length_ang": 1.627, "bond_order": 0.77, "charge": -0.94, "hydrogen_bonds_accepted": 0}, {"atoms": "Si2–O4", "group": "OH", "length_ang": 1.622, "bond_order": 0.78, "charge": -0.96, "hydrogen_bonds_accepted": 0}, {"atoms": "Si2–F6", "group": "F", "length_ang": 1.608, "bond_order": 0.62, "charge": -0.59, "hydrogen_bonds_accepted": 0}]}], "barrier": {"at_25_C_kJ_per_mol": {"ωB97M-V": 58.7, "PBE0-D3(BJ)": 63.2, "r²SCAN-D4": 58.7, "LC-ωPBE-D3(BJ)": 84.3, "CCSD(T)": 63.4, "ωB97M-V in C-PCM": 51.8}, "range_over_the_methods_kJ_per_mol": 32.5, "that_range_as_percent_of_ωB97M-V's_barrier": 55, "by_ωB97M-V_it_runs": "from the separate reactants to saddle 2", "its_parts_by_ωB97M-V_kJ_per_mol": {"energy_in_a_vacuum": -102.8, "the_continuum": 97.7, "zero_point_energy": 8.3, "thermal_enthalpy": -2.0, "minus_T_times_entropy": 57.4}, "the_same_rise_by_the_structures'_B3LYP-D4_kJ_per_mol": 83.5}, "rates": [{"celsius": 25, "barrier_by_ωB97M-V_kJ_per_mol": 58.7, "log10_of_the_rate_per_second_with_1_mol_per_L_of_etchant": {"ωB97M-V": 2.5, "PBE0-D3(BJ)": 1.7, "r²SCAN-D4": 2.5, "LC-ωPBE-D3(BJ)": -2.0, "CCSD(T)": 1.7, "ωB97M-V in C-PCM": 3.7}, "log10_of_the_dilute_rate_constant_from_the_separate_reactants_by_ωB97M-V_L_per_mol_s": 2.5}, {"celsius": 80, "barrier_by_ωB97M-V_kJ_per_mol": 69.7, "log10_of_the_rate_per_second_with_1_mol_per_L_of_etchant": {"ωB97M-V": 2.6, "PBE0-D3(BJ)": 1.9, "r²SCAN-D4": 2.6, "LC-ωPBE-D3(BJ)": -1.2, "CCSD(T)": 1.9, "ωB97M-V in C-PCM": 3.5}}], "net_reaction": {"about": "That bond's reaction with the neutral reagent, between separate molecules in the continuum with no explicit water, each at 1 mol/L but for water, which is pure. Against eight measured equilibria, ωB97M-V's net reactions are 28 kJ/mol (109%) too favourable for the four in which HF replaces a borate's OH, and 6 (47%) off on average for the rest. Against the NBS tables (Wagman et al., J. Phys. Chem. Ref. Data 11, Suppl. 2, 1982), ωB97M-V in SMD hydrates a lone HF 14 kJ/mol (43%) too weakly, and a water 4 kJ/mol (16%) too strongly, which by itself makes the side with HF too high.", "smiles": "F + O[Si](O)(O)[SiH3] >> O[Si](O)(O)F + [SiH4]", "free_energy_at_25_C_kJ_per_mol": {"ωB97M-V": -163.8, "PBE0-D3(BJ)": -142.8, "r²SCAN-D4": -160.7, "LC-ωPBE-D3(BJ)": -148.9, "CCSD(T)": -160.9, "ωB97M-V in C-PCM": -165.5}, "energy_without_thermal_terms_by_ωB97M-V_kJ_per_mol": -155.5}, "other_saddles_or_held_points": {"about": "These are the structures' own B3LYP-D4 energies, with no thermal terms, above the reactants' complex. None is on the paths above.", "list": [{"between": ["the products' complex", "an intermediate with the bond broken and a new group on the centre"], "is_a_saddle": true, "energy_kJ_per_mol": 55.4, "changing_bonds_ang": ["O–H 1.14", "Si–H 1.96", "F–H 1.03", "O–H 1.38"]}]}, "starts_in_the_search": 8439, "series": ["Si–SiH₃, with OH or SiH₃ on the centre, in which what changes is the number of SiH₃ groups on the centre", "Si–SiH₃, with H or OH on the centre, in which what changes is the number of OH groups on the centre", "Si–SiH₃, with OH or F on the centre, in which what changes is the number of F groups on the centre", "M(OH)₃–M′H₃, in which what changes is the elements M and M′", "Si(OH)₃ bound to a larger piece of Si or SiGe, in which what changes is the group that leaves", "Si(OH)₃ bound to a substituted Si, in which what changes is the group that leaves", "Si(OH)₃ bound to a dopant, in which what changes is the group that leaves", "Si(OH)₃–SiH₃ with each etchant"], "structures_ang": {"the separate cluster": ["O -1.732 -1.015 0.006", "Si -0.203 -0.495 -0.323", "O 0.936 -1.598 0.124", "O -0.298 -0.325 -1.960", "Si 0.374 1.481 0.791", "H -1.951 -1.254 0.920", "H 0.886 -2.505 -0.220", "H 0.492 -0.037 -2.441", "H 0.319 1.281 2.263", "H -0.574 2.564 0.421", "H 1.750 1.904 0.418"], "the reactants' complex": ["O -0.161 0.295 -1.494", "Si 0.384 1.070 -0.149", "O 1.160 0.001 0.837", "O -0.823 1.775 0.715", "Si 1.787 2.805 -0.855", "F -0.923 -2.214 -1.190", "F -2.526 -2.193 0.465", "O 1.500 -2.518 -0.110", "O -2.506 0.065 1.964", "H -0.478 -0.642 -1.418", "H 1.379 -0.902 0.486", "H -1.451 1.170 1.197", "H 1.063 3.775 -1.721", "H 2.333 3.552 0.311", "H 2.936 2.265 -1.631", "H -1.790 -2.212 -0.299", "H 2.155 -2.606 -0.819", "H 0.623 -2.531 -0.566", "H -2.151 -0.182 2.832", "H -2.512 -0.772 1.446"], "saddle 1": ["O 0.351 1.684 0.256", "Si -0.651 0.392 0.025", "O -2.079 1.361 0.084", "O -0.985 -0.564 1.336", "Si -0.752 -0.607 -2.078", "F -2.337 3.568 1.109", "F 1.225 -0.800 -0.145", "O 3.094 0.960 0.094", "O 0.898 -2.684 1.585", "H 1.317 1.528 0.234", "H -2.925 0.889 0.060", "H -0.397 -1.329 1.507", "H -0.688 -2.091 -1.983", "H 0.369 -0.150 -2.943", "H -2.012 -0.285 -2.814", "H -2.222 2.665 0.699", "H 3.507 0.898 0.968", "H 2.537 0.142 0.010", "H 0.576 -3.491 1.155", "H 1.174 -2.085 0.843"], "intermediate 1": ["O -0.942 1.185 2.357", "Si -0.832 0.275 0.945", "O 0.874 0.755 0.831", "O -1.195 1.047 -0.526", "Si -0.421 -2.044 0.951", "F -2.555 -0.167 1.103", "F 1.568 3.038 0.936", "O 2.306 -0.362 -1.256", "O 0.231 0.519 -2.795", "H -1.830 1.167 2.740", "H 1.399 0.313 0.123", "H -2.135 0.981 -0.753", "H -0.932 -2.669 2.208", "H 1.010 -2.450 0.834", "H -1.143 -2.720 -0.167", "H 1.254 2.043 0.889", "H 2.321 -1.330 -1.215", "H 1.606 -0.141 -1.921", "H -0.261 -0.159 -3.282", "H -0.324 0.719 -2.000"], "saddle 2": ["O 1.171 2.360 1.363", "Si 0.951 0.848 0.797", "O 1.278 0.627 -0.796", "O -0.392 0.069 1.328", "Si -1.708 2.534 -0.704", "F 2.138 0.022 1.498", "F 0.664 -4.117 2.101", "O 1.176 -2.101 -1.606", "O -0.446 -2.637 0.521", "H 0.486 2.990 1.075", "H -0.520 -1.729 0.890", "H -1.187 0.520 0.966", "H -3.196 2.223 -0.613", "H -1.610 2.592 -2.224", "H -1.802 4.035 -0.455", "H 0.647 1.080 -1.384", "H 1.274 -1.139 -1.442", "H 0.746 -2.164 -2.472", "H 0.115 -2.522 -0.291", "H 0.215 -3.492 1.448"], "the products' complex": ["O -1.176 -0.086 -2.588", "Si -1.332 0.221 -0.996", "O -0.378 1.436 -0.485", "O -1.195 -1.114 -0.085", "Si -0.814 1.187 3.024", "F -2.837 0.761 -0.829", "F 1.200 -1.922 -0.317", "O 2.042 0.481 0.177", "O 0.957 -1.706 -2.897", "H -0.402 -0.667 -2.828", "H 0.545 1.181 -0.203", "H -0.272 -1.526 -0.096", "H -0.212 2.483 2.628", "H -2.118 1.007 2.343", "H -1.031 1.184 4.494", "H 0.102 0.078 2.668", "H 1.813 -0.483 0.043", "H 2.222 0.571 1.125", "H 1.734 -1.247 -3.252", "H 1.150 -1.837 -1.925"]}, "run_times": ["search by a learned potential (OrbMol-v2) plus a model of solvation, 3 runs (9 to 20 atoms): 36 to 883 s each on 16 vCPUs (AMD EPYC, Intel Xeon).", "convergence of saddles, with the descents to their ends, by B3LYP-D4 in C-PCM water, in PySCF, 3 runs (20 atoms): 343 to 1,250 s each on 8 vCPUs (AMD EPYC, Intel Xeon).", "relaxation of the lowest candidates by B3LYP-D4 in C-PCM water, in PySCF, 3 runs (20 atoms): 224 to 304 s each on 8 vCPUs (AMD EPYC, Intel Xeon).", "vibrations by B3LYP-D4 in C-PCM water, in PySCF, 5 runs (20 atoms): 290 to 448 s each on 16 vCPUs (AMD EPYC, Intel Xeon).", "relaxation of the lowest candidates by B3LYP-D4 in C-PCM water, in PySCF, 5 runs (2 to 11 atoms): 12 to 99 s each on 4 vCPUs (AMD EPYC).", "vibrations by B3LYP-D4 in C-PCM water, in PySCF, 5 runs (2 to 11 atoms): 7 to 167 s each on 4 vCPUs (AMD EPYC).", "search by a learned potential (OrbMol-v2) plus a model of solvation, 3 runs (2 to 8 atoms): 11 to 142 s each on 4 vCPUs (AMD EPYC).", "def2-TZVPD single points in PySCF, in four functionals in SMD water, and in ωB97M-V also in C-PCM and a vacuum, 10 runs (2 to 20 atoms): 11 to 528 s each on 4 vCPUs (AMD EPYC, Intel Xeon)."]}